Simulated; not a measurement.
{"formula": "Rh7Bi4S4", "space_group": "C2/m", "property": "barrier to an atom's migration", "of": {"atom": "S", "mechanism": "vacancy", "path": "the easiest that leads in all three directions"}, "method": {"name": "r²SCAN in a supercell, on paths from nudged elastic bands in the learned potential PET-MAD", "program": "The DFT code, with UPET 0.3.1 and ASE 3.30 for the paths", "known_error": ""}, "notes": ["The barrier is the least energy, above the lowest form of one isolated vacancy, at which the hops that were found join into one network in three directions. The energy to make the vacancy, its binding to other defects, and zero-point motion are left out.", "The supercell has 60 atoms and repeats every 11.2 Å, with the crystal's lattice held. The vacancy is neutral, since the crystal is a metal.", "The potential's own figures and the size corrections come from structures that the learned potential PET-MAD relaxed and DFT didn't. The potential was trained on r²SCAN.", "Each energy has its own size correction, for the strain between the defect and its periodic copies, which the potential finds in a cell of 300 atoms.", "The search follows a limited number of forms and hops, and can miss a lower path.", "Fixed settings of the search for hops, unless a run says otherwise: BFGS relaxes the defect's forms to 0.015 eV/Å or for 150 steps, whichever comes first. Each hop is first relaxed halfway along, in up to 5 of the roomiest ways past the atoms in between. Only hops that may bear on a barrier, and a few more, get a band, by one of those ways. Another way gets one only if its middle lies below that band's top, so a lower way can be missed. A band starts with 5 to 9 images between its ends, and has springs of 1 eV/Å² and the improved tangent. FIRE moves it to 0.3 eV/Å or for 25 steps, and then, with its top image climbing and looser limits for the others, to 0.04 eV/Å or for 80 steps. A band that passes a resting place is split there. A top image that hasn't settled is then moved on its own, by BFGS. A hop is given up if its ends relax to other places, if over 0.12 eV/Å is left on its top image, or if an atom jumps over 2.2 Å between images. In a larger cell BFGS relaxes each form and saddle to 0.01 eV/Å or for 110 steps, with a saddle kept from moving along its unstable mode, or along its band if none is found. It counts as lost there if its fastest atom's distance to one of its 4 nearest neighbours changes by over 0.3 Å. Any band still running 120 minutes into the search is stopped, and so is any relaxation at 180 minutes.", "Fixed settings of the denser bands in PET-MAD: up to 12 hops that still have no saddle, and may decide the easiest path or the barrier that was asked for, get such bands from two starts, and keep the lower. Those have 7 to 35 images between their ends, whatever number the run has set, and springs of 5 eV/Å². FIRE moves them whole for up to 250 steps, and only then do their top images climb, by BFGS. They are given up 220 minutes into the search, and in this potential the search's other two limits on time are 180 minutes longer than usual.", "Fixed settings of DFT's correction of a hop: it takes up to 10 quasi-Newton steps, which start from the potential's force constants and move no atom over 0.2 Å. They end once the next is predicted to change the energy by under 0.02 eV, or 0.06 after the last that is allowed, and that change is added. A saddle whose first forces reach 0.15 eV/Å (rms) is also tested by a step off it, if any step is left.", "The values leave out spin–orbit coupling."], "caution": "Some of these results are doubtful; see the notes after them.", "values": {"barrier_in_all_three_directions_eV": 3.41, "hops_calculated_in_DFT": [{"between": "two S sites", "length_Å": 4.63, "direction": "along c", "saddle_above_the_lowest_form_eV": 2.59}, {"between": "two S sites", "length_Å": 4.74, "saddle_above_the_lowest_form_eV": 3.41}], "neighbours_of_the_moving_atom": {"at_the_limiting_saddle": "2 Rh at 2.66 to 2.70 Å and 4 Bi at 2.80 to 2.91 Å", "nearest_other_atom_there": "Rh at 3.31 Å", "nearest_Rh_there_had_they_not_moved": "2.90 Å", "nearest_Rh_when_it_is_on_its_lattice_site": "4 at 2.32 to 2.36 Å"}, "size_correction_in_the_barrier_eV": 0.01, "by_the_learned_potential_alone": {"barrier_in_all_three_directions_eV": 3.27, "energies_along_the_limiting_hop_without_size_correction_eV": [0.0, 0.37, 1.12, 2.17, 3.01, 3.26, 2.86, 1.92, 0.99, 0.28, 0.02], "limiting_hop_bows_by_Å": 0.2}}, "structure": {"cell": {"a": 11.505, "b": 7.973, "c": 7.903, "beta": 127.24}, "sites": [["Rh", "2a", 0, 0, 0], ["Rh", "4f", 0.25, 0.25, 0.5], ["Rh", "4h", 0, 0.1888, 0.5], ["Rh", "4i", 0.4763, 0, 0.1574], ["Bi", "4i", 0.247, 0, 0.7507], ["Bi", "4i", 0.3097, 0, 0.3061], ["S", "8j", 0.0063, 0.2125, 0.2124]], "relaxed_in": "r²SCAN", "starting_structure": "a calculated one from the Materials Cloud three-dimensional crystals database, as copied in the data set Massive Atomic Diversity"}, "ground_state": {"method": "r²SCAN", "program": "dft", "energy_above_hull_meV_per_atom": 8, "magnetic_order": "none"}, "notes_on_the_results": {"notes": ["The path also needs 2 other kinds of hop, with lower saddles, which this calculation left to the potential.", "On the potential's vacancy and saddle, r²SCAN found forces of 0.12 eV/Å (rms). Relaxing them in r²SCAN moved atoms by up to 0.16 Å. That took 2 steps for the vacancy and 2 steps for the saddle.", "Of 14 candidate hops, the potential has a finished band for 12. The search dropped 1 of the 14 beforehand, for lying over about 5 eV halfway or for sliding to another resting place. With no correction for the cell's size, it has the limiting hop's top at 3.26 eV. The lowest hops that this calculation left to the potential are one of 3.27 Å along c, with its top at 1.29 eV; one of 3.39 Å along b, at 1.50 eV; one of 4.58 Å along b, at 2.84 eV. Those with no finished band include one of 6.39 Å, whose roughly relaxed middle lies at 4.30 eV (though its saddle is probably over 4.60).", "The easiest path, which crosses the crystal along c, takes 2.80 eV without a size correction, by a calculation that rests partly on structures which only the potential relaxed.", "The potential's own barrier is rough, as any over 3 eV is, since a potential learns few cells that are so squeezed.", "In the supercell the potential has 2.94 eV for the saddle that limits its own easiest path, and on the same structures, with no atom moved, a second potential, PET-OMat, has 2.67 eV."]}, "run_times": {"this_property": ["The learned potential PET-MAD, relaxations and nudged elastic bands for a vacancy's hops, then single points of the smaller cell in PET-OMat (59 atoms, at least 12 paths, minima and saddles relaxed again with 299 atoms): 95 min on 16 vCPUs (AMD EPYC).", "The learned potential PET-MAD, finite-difference Hessian to precondition DFT's steps, 3 runs (59 atoms): 38 to 42 s each on 4 vCPUs (Intel Xeon), summing to 2.0 min.", "r²SCAN single point, 10 runs (59 atoms, 60 k-points): 2.0 to 5.0 min each on 16 vCPUs (AMD EPYC), summing to 26 min.", "Together these used 32 vCPU-hours."]}}